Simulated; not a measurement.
{"formula": "Sc5Rh2", "space_group": "C2/c", "property": "orbital make-up of the electronic states", "method": {"name": "r²SCAN, with Löwdin's projections of the states", "program": "our DFT code", "known_error": "In our tests on 61 crystals, our DFT code and VASP agreed within 0.05 eV on a centre and 1 point on a share nine times in ten, but another choice of orbitals often changes a share by 10 to 60% of itself, and typically moves a centre by 0.1 eV, or by 0.3 for an early metal's d and 0.7 for a metal's p."}, "notes": ["Our DFT code projects the states on free atoms' orbitals, made orthogonal by Löwdin's method, and our own script averages over energy, so counts and shares are approximate.", "A shell's centre is the mean energy of the middle 80% of its filled states, over all its element's atoms, and its marks are the means around their 10% and 90% points. Its count includes its share of the bonds, so a formally empty shell has one too.", "Energies are from the Fermi level, and states are counted down to −12 eV, or −17 for Sc 3d. A shell may have gaps between its marks, so its centre is a mean and needn't be a level. Weight in a distant band can pull a mark far out, and the centre too.", "Densities of states are of both spins, and are converged to about 5%, except beside narrow peaks and in dips. Those at the Fermi level are averaged over about 0.1 eV, so beside a steep edge they take in its tail.", "The rest of the states lies in shells that aren't named, such as most elements' outer s, or in no orbital, as between the atoms. Most metals' empty p shells aren't projected on, so their neighbours' counts and shares take in part of that weight.", "The d shell of Sc is wide enough to take in part of the neighbours' states, so its weight in the filled states and at the Fermi level can be too high."], "structure": {"cell": {"a": 14.726, "b": 6.079, "c": 6.641, "beta": 96.7}, "sites": [["Sc", "4e", 0, 0.0712, 0.25], ["Sc", "8f", 0.0926, 0.3719, 0.92], ["Sc", "8f", 0.222, 0.0608, 0.3135], ["Rh", "8f", 0.1103, 0.2192, 0.5659]], "relaxed_in": "r²SCAN", "starting_structure": "a calculated one from the Alexandria database"}, "values": {"filled_shells": {"Sc 3d": {"electrons_per_atom": 1.8, "centre_eV": -1.76, "lower_mark_eV": -3.5, "upper_mark_eV": -0.2}, "Rh 4d": {"electrons_per_atom": 8.5, "centre_eV": -3.07, "lower_mark_eV": -3.6, "upper_mark_eV": -2.4}}, "states_at_the_fermi_level_per_eV_per_atom": 1.02, "mean_states_per_eV_per_atom_in_ranges_from_the_fermi_level": {"−1.5 to 0 eV": 0.61, "−0.3 to 0 eV": 0.82, "0 to 0.3 eV": 1.27, "0 to 1.5 eV": 1.29}, "shares_at_the_fermi_level_percent": {"Sc 3d": 76, "Rh 4d": 5, "the rest": 19}, "states_at_the_fermi_level_per_eV_per_atom_of_its_element": {"Sc 3d": 1.08, "Rh 4d": 0.18}}, "ground_state": {"method": "r²SCAN", "program": "our DFT code", "energy_above_hull_meV_per_atom": 19, "magnetic_order": "none"}, "notes_on_the_results": {"notes": ["Within 1.5 eV of the Fermi level the density of states, per eV and atom and averaged over about 0.1 eV, is highest (2.17) at the upper end of that range. Within 1.5 eV of the Fermi level it is lowest (0.38) at −0.90 eV."]}, "run_times": {"this_property": ["Our DFT code, r²SCAN single point with density of states (14 atoms, 294 k-points, 1,440-point k-mesh for the density of states): 72 s on 16 vCPUs (AMD EPYC)."]}}